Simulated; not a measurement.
{"formula": "BaNiF4", "space_group": "Cmc2_1", "property": "surface energy and band edges", "of": {"face": "(1 1 0)", "termination": "F, with Ba at 0.26 Å beneath it as cut"}, "method": {"name": "r²SCAN+U (U = 2.4 eV on Ni) on a slab, with HSE06 for the band edges that are marked so", "program": "dft", "known_error": "Magnets with a gap are untested, and on ten faces of other crystals ionisation energies were on average 0.8 eV too low in r²SCAN and 0.4 eV off in HSE06, and up to 1.7 and 1.1 too low. No slab in those tests had a U."}, "notes": ["The slab was started in the crystal's magnetic order, and no other was tried at the face.", "The band edges are the crystal's own, and leave out the face's states in the gap.", "The moments are sizes, for each element's outermost atoms, however deep those lie. Each is within a sphere whose radius is about 0.4 of its atom's shortest bond, so a change in that bond at the face changes the value by that alone.", "The cut breaks 13.7 Ba–F (2.62 to 2.84 Å) and 4.6 Ni–F (2.09 Å) bonds per nm², besides 4.6 Ba–F (3.27 Å) contacts, for the two new faces together.", "With a U, the d or f electrons at a face may have several states, and no other was sought.", "The slab is bare and stoichiometric. A learned potential (PET-OMat) chose its cut and starting positions, from which r²SCAN+U relaxed it, with its middle held. A reconstruction may have been missed.", "The remaining notes are on the crystal's structure and ground state.", "In our tests on five chlorides and bromides, the gap in r²SCAN with a U was up to 1.5 eV too narrow. We have tested no fluoride, whose gap may be several eV too narrow.", "r²SCAN+U can choose the wrong magnetic order, or give one to a crystal that really has none."], "values": {"surface_energy_J_per_m2": 0.66, "ionisation_energy_eV": 6.05, "electron_affinity_eV": 1.05, "ionisation_energy_hse06_eV": 6.66, "electron_affinity_hse06_eV": 0.49, "gap_at_face_eV": 4.3, "empty_surface_states_below_conduction_bottom_eV": 0.69, "tensile_surface_stress_averaged_over_directions_N_per_m": 0.4, "outer_atoms_move_out_from_slab_middle_A": {"F": -0.2}, "moment_within_spheres_of_topmost_atoms_μB": {"Ni": 1.7}, "their_moment_within_spheres_in_the_crystal_μB": {"Ni": 1.73}}, "structure": {"cell": {"a": 4.171, "b": 14.468, "c": 5.801}, "sites": [["Ba", "4a", 0, 0.1453, 0], ["Ni", "4a", 0, 0.4117, 0.0376], ["F", "4a", 0, 0.0803, 0.542], ["F", "4a", 0, 0.3014, 0.2375], ["F", "4a", 0, 0.3318, 0.7663], ["F", "4a", 0, 0.4739, 0.3517]], "relaxed_in": "r²SCAN+U (U = 2.4 eV on Ni)", "starting_structure": "a measured one from the Crystallography Open Database", "slab": {"atoms": 72, "thickness_A": 24.0, "surface_cell": {"a": 5.8, "b": 7.53, "gamma": 90.0}}}, "ground_state": {"method": "r²SCAN+U", "program": "dft", "energy_above_hull_meV_per_atom": 2, "magnetic_order": "antiferromagnetic"}, "notes_on_the_results": {"notes": ["Another cut of this face gives 0.74 J/m²."]}, "run_times": {"this_property": ["The learned potential PET-OMat, first guess at the structure, which DFT may not use (24 atoms): 9 s on 4 vCPUs (AMD EPYC).", "The learned potential PET-OMat, screening and relaxations of candidate slabs, 5 runs: from 12 s (at most 96 atoms) to 4.6 min (at most 96 atoms, 11 faces) on 16 vCPUs (AMD EPYC), summing to 11 min.", "r²SCAN+U relaxation in a fixed cell, 10 runs (spin-polarised, cell with vacuum): from 45 s (48 atoms, 6 k-points, 5 steps) to 12 min (192 atoms, 3 k-points, 7 steps) on 16 vCPUs, summing to 46 min.", "r²SCAN+U single point, 18 runs (spin-polarised): from 17 s (24 atoms, 36 k-points) to 8.3 min (192 atoms, 4 k-points, cell with vacuum) on 16 vCPUs (AMD EPYC), summing to 36 min.", "r²SCAN+U single point with band energies, 5 runs (spin-polarised, cell with vacuum): from 4.3 min (72 atoms, 12 k-points, bands at 22 k-points) to 26 min (192 atoms, 4 k-points, bands at 13 k-points) on 16 vCPUs (AMD EPYC), summing to 62 min.", "r²SCAN+U single point with band energies, 2 runs (24 atoms, bands at 1 k-point, spin-polarised): 29 s (18 k-points) and 33 s (24 k-points) on 4 vCPUs (AMD EPYC).", "HSE06 single point with band energies (24 atoms, 18 k-points, bands at 3 k-points, spin-polarised): 62 s on 16 vCPUs (AMD EPYC).", "HSE06 single point, 3 runs (48 atoms, 6 k-points, spin-polarised, cell with vacuum): 47 to 54 min each on 16 vCPUs (AMD EPYC), summing to 2.5 h.", "HSE06 single point, out of memory, 2 runs (120 atoms, 3 k-points, spin-polarised, cell with vacuum): 15 to 22 s each on 16 vCPUs (AMD EPYC).", "Together these used 82 vCPU-hours.", "These runs were for 5 cuts of its faces together."]}}